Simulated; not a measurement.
{"formula": "LiN3", "space_group": "C2/m", "property": "the elastic constants, and the bulk, shear and Young's moduli, in a hybrid", "method": {"name": "small strains in a hybrid, starting from the crystal as relaxed in B3LYP", "program": "dft", "run_in": "B3LYP", "as_run": ["The DFT code strained the relaxed crystal in B3LYP. Its stresses are corrected for a coarse k-mesh by runs of r²SCAN."], "by_quantity": ["elastic constant C₁₁, elastic constant C₁₂, elastic constant C₁₃, elastic constant C₃₃, elastic constant C₄₄, elastic constant C₆₆: B3LYP; from a calculation that gave no moduli"], "in_general": "The crystal is strained slightly along each independent direction, in the hybrid that relaxed it and its own magnetic order. Each cell's atoms are relaxed on a coarse k-mesh, and r²SCAN's change of stress on a fine one corrects for that, except in a magnetic or correlated insulator, or where a strain nearly closes r²SCAN's gap. The moduli are Hill's means at 0 K. The DFT code relaxes the crystal and each strained cell's atoms, and gives the stresses. Our own scripts combine them and fit the constants."}, "notes": ["The DFT code strained the relaxed crystal in B3LYP. Its stresses are corrected for a coarse k-mesh by runs of r²SCAN."], "caution": "Some of these results are doubtful; see the notes after them.", "structure": {"cell": {"a": 5.673, "b": 3.378, "c": 4.984, "beta": 108.11}, "sites": [["Li", "2a", 0, 0, 0], ["N", "2d", 0, 0.5, 0.5], ["N", "4i", 0.3942, 0, 0.2585]], "relaxed_in": "B3LYP", "starting_structure": "a calculated one from the Materials Project"}, "values": {"bulk_modulus_in_GPa": null, "shear_modulus_in_GPa": null, "Young's_modulus_in_GPa": null}, "notes_on_the_results": {"notes": ["Elastic constants in GPa (atoms relaxed under strains of about 1%, x along a and y in the plane of a and b): C₁₁ = 57.5, C₁₂ = 22.2, C₁₃ = 10.2, C₂₂ = 44.8, C₂₃ = 20.9, C₃₃ = 145, C₄₄ = 1.8, C₅₅ = 12.9, C₆₆ = 10.0, C₁₅ = 7.7, C₂₅ = 3.1, C₃₅ = 22.0, C₄₆ = −4.6.", "No moduli are given, since a strain in the proportions ε₄ = 1, ε₆ = 0.4 costs too little to tell whether the crystal is mechanically stable."]}, "run_times": {"this_calculation": ["r²SCAN relaxation in a fixed cell for the elastic constants, 9 runs (4 atoms, 405 k-points): from 5 s (4 steps) to 9 s (5 steps) on 4 vCPUs (AMD EPYC), summing to 64 s.", "B3LYP relaxation in a fixed cell for the elastic constants, 8 runs (4 atoms, 75 k-points): from 7 s to 23 s (both of those: 4 steps) on 16 vCPUs, summing to 83 s.", "r²SCAN single point for the elastic constants, 16 runs (4 atoms): from 3 s (75 k-points) to 6 s (405 k-points) on 4 vCPUs (AMD EPYC), summing to 63 s.", "Together these used 31 vCPU-minutes."]}}